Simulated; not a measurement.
{"reaction": "Ge(NMe2)2 → GeH(NMe2) + MeN=CH2", "what": "β-Hydride elimination from NMe2 in bis(dimethylamido)germanium, in the gas", "ligands": {"NMe2": "dimethylamido"}, "about": "Each species is calculated as one uncharged molecule in vacuum, in its lowest form found, whatever its form in a real solid, liquid or vapour. Molecules are chosen to fill series, and some have never been made.", "series": ["β-Hydride elimination from NMe2 in M(NMe2)2, in the gas", "β-Hydride elimination from X in GeX2, in the gas"], "method": {"program": "The DFT code, in Gaussian basis sets, with all electrons and scalar relativity (X2C).", "structures": "Shapes, conformers and spins were searched with the learned potential OrbMol-v2. The lowest few of each spin were then relaxed in PBE0-D3(BJ), which also gave the harmonic vibrations. That used x2c-TZVPPall on C and H, and the energies' basis on other atoms.", "energies": "Single points on those structures, each with a search for lower electronic states, in x2c-TZVPPall (quadruple zeta from K on) with added diffuse functions, and with no counterpoise correction. Open shells are unrestricted, and so is a singlet where that lowers it. Each species has the spin that is lowest in ωB97M-V, which is the main method. ωB97M(2) is a double hybrid.", "CCSD(T)": "On restricted Hartree–Fock orbitals, in x2c-TZVPPall, plus MP2's change on going to x2c-QZVPPall with added diffuse functions. Hf to Hg instead have cc-pwCVTZ-PP and cc-pwCVQZ-PP, with core potentials. The valence is correlated, with any shells just under it, and the rest is frozen. It isn't extrapolated to a complete basis.", "thermal_terms": "An ideal gas at 1 bar, of rigid rotors with PBE0-D3(BJ)'s unscaled harmonic vibrations. The entropy of modes under about 100 cm⁻¹ is damped by Grimme's formula. Only one conformer counts, so entropies and free energies of floppy molecules are rough. All the methods share these terms, and the spin–orbit shift.", "charges_and_bond_orders": "Intrinsic charges and spin populations come from the DFT code's own form of intrinsic atomic orbitals, and bond orders are Wiberg–Mayer indices in similar orbitals.", "spin_orbit_coupling": "Only degenerate radicals' first-order lowering is counted, from their PBE0 orbitals, or for a free atom from the DFT code's built-in PBE atom."}, "check_against_measurements": "This kind of step is unchecked, as the check had no such case. On 16 measured enthalpies of reductive elimination (of H2, CH4, SiH4 or a halogen, mostly from groups 13 and 14), ωB97M-V is off by a mean of 11 kJ/mol (3.7%), and passes the marks that were set beforehand.", "check_of_the_search": "Of 139 random reactions that were searched again, with 2.5 times the effort and other random starts, 0 of 263 species and 2 of 32 saddles came out over 4 kJ/mol lower. The largest fall in a barrier was 41 kJ/mol (13%). The reaction enthalpies moved by a mean of 0.1 kJ/mol (0.04%). That leaves out 1 whose repeat hadn't ended.", "products_less_reactants": {"enthalpy_at_298_K_kJ_per_mol": {"ωB97M-V": 137.2, "PBE0-D3(BJ)": 147.5, "r²SCAN-D4": 143.8, "ωB97M(2)": 140.1, "CCSD(T)": 134.4}, "agreement": "The 5 values agree on its sign. They span 13 kJ/mol, or 10% of ωB97M-V's.", "its_parts_kJ_per_mol": {"ωB97M-V electronic energy": 154.7, "spin–orbit shift": 0.0, "PBE0-D3(BJ) zero-point energy": -18.2, "heating to 298 K": 0.7}, "PBE0-D3(BJ)_entropy_at_298_K_J_per_mol_K": 171, "ωB97M-V_Gibbs_energy_at_1_bar_kJ_per_mol": {"298 K": 86, "500 K": 50, "700 K": 15}, "D3(BJ)_dispersion's_part_of_PBE0's_value_kJ_per_mol": 12.9}, "barrier": {"path": "One step, in the reactant's spin, in which a hydrogen moves from the ligand's β carbon to the centre, through a four-membered ring. No other mechanism was searched, and one may be faster.", "search": "It's the lowest found in 24 tries with the learned potential OrbMol-v2, refined in PBE0-D3(BJ). Only the potential's own saddle, which lies close by, was followed downhill to both sides.", "check_against_measurements": "This reaction counts as unchecked, as the check had too few cases like it. A check on 9 measured activation energies (of β-hydride elimination from alkyls of B, Al and Ga, and of the decay of SiH4, Si2H6 and GeH4) missed its marks, as only 5 gave a saddle in PBE0. With ωB97M-V added for such saddles, 9 of the same cases give one, and ωB97M-V is off by a mean of 10 kJ/mol (6.3%), and most on Si2H6, whose saddle lies under its products. Its changes between like molecules are 83% off, and too few are clear for a verdict.", "from_the_separate_reactants_to_the_saddle_without_tunnelling": {"enthalpy_at_298_K_kJ_per_mol": {"ωB97M-V": 156.7, "PBE0-D3(BJ)": 150.3, "r²SCAN-D4": 141.5, "ωB97M(2)": 159.4, "CCSD(T)": 155.5}, "agreement": "The 5 values agree on its sign. They span 18 kJ/mol, or 11% of ωB97M-V's.", "its_parts_kJ_per_mol": {"ωB97M-V electronic energy": 174.5, "spin–orbit shift": 0.0, "PBE0-D3(BJ) zero-point energy": -17.7, "heating to 298 K": -0.1}, "PBE0-D3(BJ)_entropy_at_298_K_J_per_mol_K": 7, "ωB97M-V_Gibbs_energy_at_1_bar_kJ_per_mol": {"298 K": 155, "500 K": 154, "700 K": 153}, "D3(BJ)_dispersion's_part_of_PBE0's_value_kJ_per_mol": 1.2}, "saddle_in_PBE0-D3(BJ)": {"imaginary_wavenumber_cm⁻¹": 651, "breaking": [{"bond": "C–H", "length_Å": 1.705, "order": 0.24}, {"bond": "Ge–N", "length_Å": 2.112, "order": 0.54}], "forming": [{"bond": "Ge–H", "length_Å": 1.691, "order": 0.63}], "moving_hydrogen's_intrinsic_charge_e": -0.08, "centre's_intrinsic_charge_e": 0.5, "atoms_Å": "Ge 0.000 0.000 0.000; C 2.559 1.178 -0.097; N 1.152 1.447 0.043; C 0.866 2.678 0.725; H 3.072 1.086 0.873; H 2.719 0.241 -0.637; H 3.058 1.975 -0.663; H -0.212 2.842 0.787; H 1.300 3.533 0.191; H 1.271 2.704 1.752; C -0.073 -0.294 2.376; N 0.683 -1.117 1.656; C 0.205 -2.492 1.590; H 0.361 0.642 2.710; H -0.942 -0.655 2.931; H -1.056 0.492 1.226; H -0.883 -2.571 1.463; H 0.684 -3.006 0.757; H 0.475 -3.013 2.513"}}, "rates": {"method": "Transition-state theory for this one path, with no tunnelling or recrossing. It's capped where the step or its reverse would outrun the collisions of hard spheres 5 Å across. It's the forward rate alone, in the high-pressure limit, so a small molecule at a reactor's pressure can be far slower, and a surface far faster. The rates aren't checked against measurements, and an error of 10 kJ/mol changes one 8-fold at 300 °C. The methods share their entropies, whose error can be tenfold too, and isn't in the spread.", "200 °C": {"log10_of_the_rate_per_s": {"ωB97M-V": -4.0, "PBE0-D3(BJ)": -3.3, "r²SCAN-D4": -2.3, "ωB97M(2)": -4.3, "CCSD(T)": -3.9}, "spread_across_methods_in_powers_of_ten": 2.0, "in_ωB97M-V": {"set_by": "the saddle", "ΔH_kJ_per_mol": 157, "log10_of_the_prefactor_of_exp(−ΔH/RT)_per_s": 13.3}}, "300 °C": {"log10_of_the_rate_per_s": {"ωB97M-V": -0.9, "PBE0-D3(BJ)": -0.3, "r²SCAN-D4": 0.5, "ωB97M(2)": -1.1, "CCSD(T)": -0.8}, "spread_across_methods_in_powers_of_ten": 1.6, "in_ωB97M-V": {"set_by": "the saddle", "ΔH_kJ_per_mol": 157, "log10_of_the_prefactor_of_exp(−ΔH/RT)_per_s": 13.4}}, "400 °C": {"log10_of_the_rate_per_s": {"ωB97M-V": 1.3, "PBE0-D3(BJ)": 1.8, "r²SCAN-D4": 2.5, "ωB97M(2)": 1.1, "CCSD(T)": 1.4}, "spread_across_methods_in_powers_of_ten": 1.4, "in_ωB97M-V": {"set_by": "the saddle", "ΔH_kJ_per_mol": 157, "log10_of_the_prefactor_of_exp(−ΔH/RT)_per_s": 13.4}}}, "species": [{"species": "Ge(NMe2)2", "name": "bis(dimethylamido)germanium", "formula": "C4H12GeN2", "spin": "singlet", "spins_tried": ["singlet", "triplet"], "starts_relaxed": {"by the learned potential": 38, "by DFT, until clearly higher": 2}, "in_PBE0-D3(BJ)": {"bonds_to_the_centre": [{"ligand": "NMe2", "count": 2, "distances_Å": {"Ge–N": 1.842}, "bond_order": 1.06, "relaxed_force_constant_N_per_m": 324, "ligand's_intrinsic_charge_e": -0.26}], "angles_degrees": {"N–Ge–N": [102]}, "centre's_charge_e": {"intrinsic": 0.53, "Bader": 1.06}, "dipole_moment_D": 1.11, "highest_filled_level_eV": -5.83, "orbital_gap_eV": 4.82, "zero_point_energy_kJ_per_mol": 431.3, "entropy_at_298_K_J_per_mol_K": 408, "strongest_harmonic_infrared_bands_[cm⁻¹,km/mol]": [[563, 80], [987, 230], [1245, 76], [2980, 400], [3017, 170]], "atoms_Å": "Ge 0.000 0.000 0.000; C 2.560 -0.321 -1.474; N 1.308 0.352 -1.249; C 1.173 1.561 -2.021; H 3.392 0.391 -1.391; H 2.719 -1.102 -0.733; H 2.623 -0.774 -2.473; H 0.261 2.094 -1.737; H 1.111 1.355 -3.098; H 2.025 2.237 -1.864; C -0.340 -2.340 1.517; N 0.238 -1.799 0.312; C 0.784 -2.813 -0.552; H 0.419 -2.790 2.170; H -1.084 -3.116 1.293; H -0.837 -1.550 2.088; H 0.054 -3.620 -0.696; H 1.020 -2.402 -1.532; H 1.695 -3.273 -0.142"}}, {"species": "GeH(NMe2)", "name": "(dimethylamido)hydridogermanium", "formula": "C2H7GeN", "spin": "singlet", "spins_tried": ["singlet", "triplet"], "starts_relaxed": {"by the learned potential": 30, "by DFT, until clearly higher": 2}, "in_PBE0-D3(BJ)": {"bonds_to_the_centre": [{"ligand": "H", "count": 1, "distances_Å": {"Ge–H": 1.597}, "bond_order": 0.96, "relaxed_force_constant_N_per_m": 202, "ligand's_intrinsic_charge_e": -0.14}, {"ligand": "NMe2", "count": 1, "distances_Å": {"Ge–N": 1.818}, "bond_order": 1.25, "relaxed_force_constant_N_per_m": 371, "ligand's_intrinsic_charge_e": -0.16}], "angles_degrees": {"H–Ge–N": [93]}, "centre's_charge_e": {"intrinsic": 0.3, "Bader": 0.89}, "dipole_moment_D": 1.63, "highest_filled_level_eV": -6.49, "orbital_gap_eV": 4.84, "zero_point_energy_kJ_per_mol": 233.9, "entropy_at_298_K_J_per_mol_K": 319, "strongest_harmonic_infrared_bands_[cm⁻¹,km/mol]": [[1017, 85], [1231, 50], [1860, 397], [2999, 162], [3040, 57]], "atoms_Å": "Ge 0.000 0.000 0.000; H 0.415 0.763 -1.340; C 1.838 -1.754 1.242; N 1.601 -0.850 0.141; C 2.741 -0.744 -0.739; H 2.687 -1.422 1.851; H 0.957 -1.809 1.883; H 2.066 -2.765 0.883; H 2.524 -0.057 -1.554; H 3.001 -1.722 -1.163; H 3.622 -0.380 -0.196"}}, {"species": "MeN=CH2", "name": "N-methylmethanimine", "formula": "C2H5N", "smiles": "C=NC", "spin": "singlet"}], "run_times": ["search over shapes, conformers and spins, with the learned potential OrbMol-v2, 3 runs (8 to 19 atoms): 23 to 137 s each on 4 vCPUs (AMD EPYC).", "PBE0-D3(BJ) relaxations and vibrations, in the DFT code (19 atoms): 148 s on 8 vCPUs (AMD EPYC).", "single points in four functionals, with PBE0's charges and bond orders, in the DFT code, 2 runs (19 atoms): 118 to 130 s each on 8 vCPUs (AMD EPYC).", "PBE0-D3(BJ) relaxations and vibrations, in the DFT code, 2 runs (8 to 11 atoms): 34 to 136 s each on 4 vCPUs (AMD EPYC).", "single points in four functionals, with PBE0's charges and bond orders, in the DFT code, 2 runs (8 to 11 atoms): 23 to 136 s each on 4 vCPUs (AMD EPYC).", "CCSD(T) in a triple-zeta basis, and MP2 in a quadruple-zeta one, in the DFT code, 3 runs (11 to 19 atoms): 32 to 408 s each on 16 vCPUs (AMD EPYC).", "CCSD(T) in a triple-zeta basis, and MP2 in a quadruple-zeta one, in the DFT code (8 atoms): 6 s on 8 vCPUs (AMD EPYC).", "search for the saddle point, with the learned potential OrbMol-v2 (19 atoms): 520 s on 4 vCPUs (AMD EPYC).", "PBE0-D3(BJ) saddle search and vibrations, in the DFT code (19 atoms): 195 s on 8 vCPUs (AMD EPYC)."]}